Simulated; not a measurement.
{"formula": "Fe3Al9Si", "space_group": "P6_3/mmc", "property": "surface energy and work function", "of": {"face": "(0 0 0 1)", "terminations": ["Si, with 3 Al at 0.47 Å beneath it as cut", "3 Al, with Fe3Al3 at 1.40 Å beneath it as cut"]}, "method": {"name": "r²SCAN on a slab", "program": "dft", "known_error": "In our r²SCAN tests on four faces of Fe and Ni, work functions were 0.25 to 1.0 eV too low, and Fe's mean surface energy matched measurement; other magnets' are untested."}, "notes": ["The slab was started in the crystal's magnetic order, and no other was tried at the face.", "The surface stress is rough: in our test on one face of a metal, it went from 0.8 to 1.9 N/m with the mesh and the thickness.", "The moments are sizes, for each element's outermost atoms, however deep those lie. Each is within a sphere whose radius is about 0.4 of its atom's shortest bond, so a change in that bond at the face changes the value by that alone.", "The cut breaks 37.8 Al–Al (2.74 to 2.88 Å), 12.6 Fe–Al (2.56 Å), 6.3 Al–Si (2.62 Å) and 6.3 Fe–Si (2.43 Å) bonds per nm², for the two new faces together.", "The slab's two sides differ, so its energy and stress are their means, and any pair of numbers is in the order of the terminations.", "The slab is bare and stoichiometric. A learned potential (PET-OMat) chose its cut and starting positions, from which r²SCAN relaxed it, with its middle held. A reconstruction may have been missed, and no other thickness was tried.", "The remaining notes are on the crystal's structure and ground state.", "r²SCAN can give a metal moments that are too large, or that the real one lacks, and can choose the wrong order."], "values": {"mean_surface_energy_J_per_m2": 1.46, "work_function_eV": [4.54, 3.9], "mean_tensile_surface_stress_averaged_over_directions_N_per_m": 1.9, "outer_atoms_move_out_from_slab_middle_A": [{"Si": 0.15}, {"Al": -0.09}], "moment_within_spheres_of_topmost_atoms_μB": [{"Fe": 1.76}, {"Fe": 2.0}], "their_moment_within_spheres_in_the_crystal_μB": [{"Fe": 1.3}, {"Fe": 1.3}]}, "structure": {"cell": {"a": 7.417, "c": 7.502}, "sites": [["Fe", "6h", 0.1207, 0.2414, 0.25], ["Al", "6h", 0.4579, 0.9158, 0.25], ["Al", "12k", 0.2004, 0.4008, 0.5634], ["Si", "2a", 0, 0, 0]], "relaxed_in": "r²SCAN", "starting_structure": "a guess, made by putting other elements into another crystal's structure, and relaxing or resizing it with learned potentials", "slab": {"atoms": 52, "thickness_A": 15.0, "surface_cell": {"a": 7.42, "b": 7.42, "gamma": 120.0}}}, "ground_state": {"method": "r²SCAN", "program": "dft", "energy_above_hull_meV_per_atom": 0, "magnetic_order": "antiferromagnetic"}, "run_times": {"this_property": ["The learned potential PET-OMat, first guess at the structure, which DFT may not use (26 atoms): 9 s on 4 vCPUs (AMD EPYC).", "The learned potential PET-OMat, screening and relaxations of candidate slabs, 4 runs: from 52 s (at most 96 atoms, 1 face) to 2.6 min (at most 200 atoms, 8 faces) on 16 vCPUs, summing to 5.7 min.", "r²SCAN relaxation in a fixed cell, 4 runs (25 k-points, spin-polarised, cell with vacuum): from 69 s (52 atoms, 6 steps) to 4.8 min (78 atoms, 7 steps) on 16 vCPUs, summing to 9.4 min.", "r²SCAN single point, 7 runs (spin-polarised): from 24 s (26 atoms, 576 k-points) to 9.7 min (26 atoms, 896 k-points) on 16 vCPUs, summing to 30 min.", "Together these used 12 vCPU-hours.", "These runs were for 4 cuts of its faces together."]}}